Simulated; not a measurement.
{"formula": "Na2NiCrF7", "space_group": "Imma", "property": "magnetic ordering temperature, exchange couplings and magnons", "method": {"name": "r²SCAN+U (U = 2.4 eV on Ni and 1 eV on Cr) fit to collinear orders' energies, with a classical Monte Carlo", "program": "The DFT code and UppASD 6.0.2", "known_error": "On oxides and fluorides with a U it was mostly too low, and came within a quarter of the measured ordering temperature for 7 of 9 in our first test but only 1 of 11 in a second, where it gave 0.1 to 2 times the measured one, and it was far too high for a ferromagnetic iodide."}, "notes": ["These values belong to the calculated collinear order, which may well not be the real one, and another order would have others.", "The couplings are from the energies of collinear orders, with the relaxed crystal held. 14 runs were made, in cells of up to 44 atoms. The k-meshes have 24 to 45 points.", "The model leaves out anisotropy, which can hold a collinear order against a small gain.", "The Curie–Weiss temperature is much rougher than an ordering temperature, and can have the wrong sign where couplings compete.", "A coupling's neighbours are the number of such pairs that an atom of its first site has, on average.", "With a U the couplings and magnons may still be too strong. Classical spins order too low, which can hide that in the temperature.", "The remaining notes are on the crystal's structure and ground state.", "In our tests on five chlorides and bromides, the gap in r²SCAN with a U was up to 1.5 eV too narrow. We have tested no fluoride, whose gap may be several eV too narrow.", "r²SCAN+U can choose the wrong magnetic order, or give one to a crystal that really has none."], "caution": "Some of these results are doubtful; see the notes after them.", "structure": {"cell": {"a": 7.161, "b": 10.209, "c": 7.404}, "sites": [["Na", "4a", 0, 0, 0], ["Na", "4c", 0.25, 0.25, 0.25], ["Ni", "4d", 0.25, 0.25, 0.75], ["Cr", "4b", 0, 0, 0.5], ["F", "4e", 0, 0.25, 0.8576], ["F", "8h", 0, 0.0899, 0.2708], ["F", "16j", 0.1989, 0.1156, 0.5615]], "relaxed_in": "r²SCAN+U (U = 2.4 eV on Ni and 1 eV on Cr)", "starting_structure": "a measured one from the Crystallography Open Database"}, "values": {"curie_temperature_K": null, "mean_field_temperature_K": null, "curie_weiss_temperature_K": -26, "model_keeps_the_order": false, "magnon_bandwidth_meV": null, "mean_spins_with_what_they_induce_μB": {"Ni": 2.0, "Cr": 3.0}, "chief_couplings": [{"pair": "Ni–Ni", "distance_Å": 3.58, "neighbours": 2, "spins": "parallel", "J_meV": -2.32}, {"pair": "Ni–Ni", "distance_Å": 6.31, "neighbours": 4, "spins": "parallel", "J_meV": -0.05}, {"pair": "Ni–Cr", "distance_Å": 3.63, "neighbours": 4, "spins": "opposed", "J_meV": -1.5}, {"pair": "Ni–Cr", "distance_Å": 6.23, "neighbours": 4, "spins": "opposed", "J_meV": 0.09}, {"pair": "Cr–Cr", "distance_Å": 5.1, "neighbours": 2, "spins": "parallel", "J_meV": -0.05}, {"pair": "Cr–Cr", "distance_Å": 5.15, "neighbours": 4, "spins": "parallel", "J_meV": 0.03}]}, "measured": ["Measured: Curie-Weiss temperature -35 K (weberite type)."], "ground_state": {"method": "r²SCAN+U", "program": "dft", "energy_above_hull_meV_per_atom": 2, "magnetic_order": "ferrimagnetic", "kind_of_order_is_decided_in_this_method": false}, "notes_on_the_results": {"notes": ["They are fitted to E = −Σ J e·e over pairs of unit vectors, so a positive J favours parallel spins. There are 7 couplings, out to 6.4 Å, which take in those of longer bonds. Of the couplings, 1 is too small to tell from none, and taken as none. The fit misses the energies by 0.01 meV per spin, where those energies span 5.6 meV per spin.", "All of one atom's couplings add up to: Ni +0.80, Cr +5.65 meV. In such a sum each counts as positive where it favours this order. In the model, parallel spins lie 5.6 meV per spin above this order, with the structure held.", "Cooled in UppASD, the model ends in a spiral or canted state, 0.60 meV per spin below this order. That gain is 27.2% of the cooled state's energy. In that state the Ni–Ni pairs at 3.58 Å that are parallel in this order have a mean cosine of −0.12, and the Ni–Cr pairs at 3.63 Å that are opposed in this order have a mean cosine of −0.66.", "In a classical Monte Carlo (UppASD) the cooled state orders at 4.7 K, against 19 K in mean field. Since that state isn't the collinear order that was calculated, neither of its temperatures is given as a value. In a ferrimagnet the Curie–Weiss temperature describes only the susceptibility far above the transition, and says little about the transition itself.", "With the same couplings, quantum spins that all had one S would have mean-field and Curie–Weiss temperatures (S + 1)/S times as large as these classical ones. But the model's moments differ in size, and if the real spins do too, no such factor holds.", "The remaining notes are on the crystal's structure and ground state.", "The magnetic order is undecided, since the lowest states are too close to rank with confidence."]}, "run_times": {"this_property": ["r²SCAN+U single point, 2 runs (22 atoms, 45 k-points, spin-polarised): 22 to 25 s each on 4 vCPUs (AMD EPYC).", "r²SCAN+U single point, 12 runs (spin-polarised): from 12 s (22 atoms, 45 k-points) to 32 s (44 atoms, 24 k-points) on 16 vCPUs, summing to 4.2 min.", "UppASD, classical Heisenberg Monte Carlo temperature scan with the model's ground state (4 spins and 28 couplings per cell, supercells of some thousands of spins): 29 s on 16 vCPUs (AMD EPYC).", "Together these used 79 vCPU-minutes."]}}